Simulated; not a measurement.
{"material": "amorphous Ge₁₈P₇Te₇₅", "nominal_atomic_percent": {"Ge": 18.0, "P": 7.0, "Te": 75.0}, "how_its_cells_were_made": "A learned potential (a NEP) cooled 6 melts of about 100 atoms (starting temperature 1200 K) at 0.7 K/ps, under 0.3 GPa, and another, PET-MAD, annealed them. VASP, in r²SCAN+rVV10 without spin, then relaxed each glass's atoms and volume at 0 K. The melts were cooled under a load, which was chosen to bring six trial glasses near their measured densities. So fast a quench leaves more disorder than a real glass has, and the composition may really crystallise or unmix.", "cell": "Number 6 of 6. One cell's values scatter about the glass's.", "atoms_in_the_cell": {"Ge": 18, "P": 8, "Te": 76}, "structure": {"method": "A learned potential's quench, last relaxed in r²SCAN+rVV10 by our DFT code.", "cubic_cell_side_angstrom": 15.177, "positions_angstrom": {"Ge": [[4.46, 7.46, 3.98], [2.45, 7.67, 10.43], [3.27, 14.52, 12.52], [4.26, 2.01, 14.19], [10.05, 5.95, 8.31], [0.53, 2.0, 13.34], [14.79, 2.61, 6.06], [8.84, 10.32, 14.86], [6.64, 6.73, 10.06], [8.59, 14.38, 10.22], [13.84, 7.9, 1.83], [12.43, 5.27, 5.35], [7.51, 12.07, 7.34], [4.59, 14.22, 9.18], [11.73, 12.1, 9.19], [12.36, 5.02, 13.75], [11.6, 1.41, 12.83], [10.41, 9.93, 6.44]], "P": [[12.56, 12.4, 5.52], [12.21, 3.55, 10.08], [13.49, 6.55, 10.49], [13.71, 4.52, 11.42], [10.85, 12.21, 6.93], [12.3, 5.43, 8.96], [13.96, 12.77, 8.37], [14.05, 11.28, 6.73]], "Te": [[0.3, 7.92, 3.97], [11.65, 11.78, 12.23], [10.19, 6.6, 5.72], [7.29, 11.9, 13.47], [2.12, 15.15, 8.59], [11.61, 13.58, 1.78], [11.89, 9.35, 8.54], [12.88, 0.21, 10.92], [0.35, 7.21, 13.29], [12.06, 7.42, 12.39], [6.72, 0.66, 9.09], [3.85, 11.19, 3.34], [6.46, 6.13, 5.08], [11.39, 10.85, 14.9], [1.29, 4.19, 7.38], [4.16, 14.78, 5.0], [2.65, 12.34, 0.5], [8.23, 10.59, 2.21], [2.57, 5.63, 3.79], [12.87, 4.52, 2.88], [2.09, 3.01, 0.06], [14.2, 6.95, 6.28], [6.59, 2.76, 14.88], [9.79, 2.36, 2.79], [1.92, 9.34, 1.18], [8.84, 13.27, 1.92], [10.33, 3.55, 11.87], [6.47, 5.52, 12.35], [7.95, 5.8, 2.7], [14.56, 5.82, 0.33], [11.56, 0.4, 3.76], [11.62, 10.48, 4.14], [10.82, 0.06, 9.02], [3.76, 5.24, 12.13], [4.56, 3.64, 4.29], [0.38, 11.75, 10.06], [1.37, 9.58, 8.63], [8.51, 3.77, 8.58], [7.79, 9.73, 6.2], [5.22, 8.42, 1.67], [14.67, 0.2, 7.05], [9.01, 7.82, 9.76], [4.94, 12.43, 7.29], [7.17, 1.46, 2.78], [0.66, 14.58, 12.86], [0.4, 13.64, 1.32], [8.91, 3.19, 5.83], [7.88, 0.48, 12.4], [3.93, 9.46, 5.56], [5.67, 4.97, 8.4], [9.93, 15.09, 14.18], [4.26, 12.54, 11.2], [0.68, 3.29, 11.0], [15.16, 2.94, 3.45], [0.37, 14.26, 4.08], [14.46, 10.14, 0.71], [3.33, 1.43, 2.97], [3.19, 2.2, 7.04], [4.5, 14.61, 14.85], [8.17, 8.0, 13.87], [2.99, 7.28, 14.11], [5.9, 9.58, 12.83], [3.8, 1.74, 11.59], [5.8, 5.74, 1.0], [9.1, 13.87, 6.17], [11.25, 7.75, 2.3], [4.93, 8.75, 9.83], [13.6, 9.99, 11.47], [5.86, 13.06, 3.56], [10.25, 6.2, 0.2], [12.26, 2.93, 6.5], [13.4, 2.07, 14.65], [0.89, 11.84, 5.32], [6.84, 1.17, 5.65], [8.24, 11.8, 9.83], [3.35, 6.85, 7.98]]}}, "density": {"method": "The volume that VASP's r²SCAN+rVV10 gave after the learned potential's quench.", "known_error": "It was about 4% under the measured density in 32 chalcogenide glasses and films.", "g_per_cm3": 5.34}, "thermal_conductivity": {"method": "Calculated by the harmonic theory of Allen and Feldman, in r²SCAN+rVV10 without spin, by our plane-wave PAW DFT code. That relaxed the cell's atoms again at its volume, to 0.003 eV/Å, and found its force constants by perturbation theory, at 300 eV and Γ. They were interpolated to 4×4×4 wavevectors, with the long-ranged forces of the Born charges. A mode's diffusivity sums its couplings to the others by the heat flux, and we gave that sum's delta function a Gaussian's standard deviation of 0.27 meV, which is four spacings of the lower half of the modes. The modes have Bose–Einstein statistics, and the structure is frozen at every temperature. Anharmonicity, the long free paths of sound waves, any electrons' heat and a film's interfaces are left out.", "known_error": "It usually reads low, and it failed its check on changes. For about 35 chalcogenide glasses and films at room temperature, it gave a median of about 0.75 of the measured value, and 0.6 to 1.15 for eight in ten. Most bulk selenides read about 0.7, as did Ge₂Sb₂Te₅, the best-measured film, while one laboratory's films and two Te-rich glasses mostly read high. It followed the changes among bulk Ge–Ga–Se glasses, but among like tellurides it did worse than assuming none. Other temperatures are unchecked, and many such glasses soften or crystallise below 600 K.", "at_300_k_w_per_m_k": 0.127, "along_x_y_and_z_at_300_k_w_per_m_k": [0.133, 0.123, 0.126], "by_temperature_w_per_m_k": {"100 K": 0.121, "150 K": 0.125, "200 K": 0.126, "250 K": 0.127, "300 K": 0.127, "400 K": 0.127, "500 K": 0.128, "600 K": 0.128}}, "dielectric_response": {"method": "Perturbation theory in r²SCAN+rVV10 by our DFT code, on one shifted k-point, with the ions' part from the harmonic modes at Γ. One soft mode can dominate that part in a cell.", "known_error": "These weren't checked against measurements, and defect levels in a quenched cell's gap can inflate them. In 99 chalcogenide cells the electronic constant was a median 6% above that of a method in VASP, and the static one 9%. In this cell, the program warned that the k-points may be too few for this response.", "electronic_dielectric_constant": 18.7, "static_dielectric_constant": 40.4, "mean_born_charges_e": {"Ge": 2.21, "P": -0.15, "Te": -0.51}}, "run_times": ["r²SCAN+rVV10 relaxation, perturbation theory with a field and Allen–Feldman sums in our DFT code (102 atoms): 3,494 s on 16 vCPUs (AMD EPYC)."]}